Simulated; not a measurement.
{"formula": "MgGaSn", "space_group": "P-1", "property": "orbital make-up of the electronic states", "method": {"name": "r²SCAN, with Löwdin's projections of the states", "program": "our DFT code", "known_error": "In our tests on 61 crystals, our DFT code and VASP agreed within 0.05 eV on a centre and 1 point on a share nine times in ten, but another choice of orbitals often changes a share by 10 to 60% of itself, and typically moves a centre by 0.1 eV, or by 0.3 for an early metal's d and 0.7 for a metal's p."}, "notes": ["Our DFT code projects the states on free atoms' orbitals, made orthogonal by Löwdin's method, and our own script averages over energy, so counts and shares are approximate.", "A shell's centre is the mean energy of the middle 80% of its filled states, over all its element's atoms, and its marks are the means around their 10% and 90% points. Its count includes its share of the bonds, so a formally empty shell has one too.", "Energies are from the Fermi level, and states are counted down to −17 eV. A shell may have gaps between its marks, so its centre is a mean and needn't be a level. Weight in a distant band can pull a mark far out, and the centre too.", "Densities of states are of both spins, and are converged to about 5%, except beside narrow peaks and in dips. Those at the Fermi level are averaged over about 0.1 eV, so beside a steep edge they take in its tail.", "The rest of the states lies in shells that aren't named, such as most elements' outer s, or in no orbital, as between the atoms. Most metals' empty p shells aren't projected on, so their neighbours' counts and shares take in part of that weight.", "These states are calculated without spin–orbit coupling, which would split Sn 5p.", "The remaining notes are on the crystal's structure and ground state.", "r²SCAN puts grey tin, the reference for Sn, about 0.1 eV per atom too far below white tin, the metal (against the real difference in Mehl et al., arXiv:2010.07168). So a metal's formation energy can be about 0.1 eV too high for each Sn atom, as our fit to measured intermetallics also finds, with a wide scatter. That changes its energy above the hull only where elemental Sn is a competing phase."], "caution": "The crystal's structure or ground state is in some doubt; see the notes after the results.", "values": {"filled_shells": {"Ga 4s": {"electrons_per_atom": 1.4, "centre_eV": -6.3, "lower_mark_eV": -9.6, "upper_mark_eV": -1.7}, "Ga 4p": {"electrons_per_atom": 2.6, "centre_eV": -3.31, "lower_mark_eV": -8.0, "upper_mark_eV": -0.7}, "Sn 5s": {"electrons_per_atom": 1.5, "centre_eV": -7.15, "lower_mark_eV": -10.0, "upper_mark_eV": -2.2}, "Sn 5p": {"electrons_per_atom": 2.8, "centre_eV": -3.1, "lower_mark_eV": -7.4, "upper_mark_eV": -0.6}}, "states_at_the_fermi_level_per_eV_per_atom": 0.31, "mean_states_per_eV_per_atom_in_ranges_from_the_fermi_level": {"−1.5 to 0 eV": 0.38, "−0.3 to 0 eV": 0.34, "0 to 0.3 eV": 0.28, "0 to 1.5 eV": 0.38}, "shares_at_the_fermi_level_percent": {"Sn 5p": 38, "Ga 4p": 32, "Ga 4s": 9, "Sn 5s": 9, "the rest": 13}, "states_at_the_fermi_level_per_eV_per_atom_of_its_element": {"Ga 4s": 0.088, "Ga 4p": 0.3, "Sn 5s": 0.082, "Sn 5p": 0.35}}, "structure": {"cell": {"a": 4.461, "b": 5.478, "c": 5.953, "alpha": 73.27, "beta": 80.01, "gamma": 79.82}, "sites": [["Mg", "2i", 0.1495, 0.1532, 0.1339], ["Ga", "2i", 0.3235, 0.6145, 0.158], ["Sn", "2i", 0.3036, 0.2211, 0.5927]], "relaxed_in": "r²SCAN", "starting_structure": "a calculated one from the Alexandria database"}, "ground_state": {"method": "r²SCAN", "program": "our DFT code", "energy_above_hull_meV_per_atom": 120, "magnetic_order": "none"}, "notes_on_the_results": {"notes": ["Within 1.5 eV of the Fermi level the density of states, per eV and atom and averaged over about 0.1 eV, is highest (0.44) at +1.25 eV. Within 1.5 eV of the Fermi level it is lowest (0.28) at +0.10 eV.", "The remaining notes are on the crystal's structure and ground state.", "The crystal's relaxation moved far from the starting structure.", "Another structure of this formula, one built by analogy with a form of CaGaSn, in space group P6_3/mmc, lies 13 meV per atom below the crystal."]}, "run_times": {"this_property": ["Our DFT code, r²SCAN single point with density of states (6 atoms, 392 k-points, 2,340-point k-mesh for the density of states): 21 s on 16 vCPUs (AMD EPYC)."]}}